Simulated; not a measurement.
{"formula": "Zr2Nb4In3C3", "space_group": "C2/c", "property": "orbital make-up of the electronic states", "method": {"name": "r²SCAN, with Löwdin's projections of the states", "program": "our DFT code", "known_error": "In our tests on 61 crystals, our DFT code and VASP agreed within 0.05 eV on a centre and 1 point on a share nine times in ten, but another choice of orbitals often changes a share by 10 to 60% of itself, and typically moves a centre by 0.1 eV, or by 0.3 for an early metal's d and 0.7 for a metal's p."}, "notes": ["Our DFT code projects the states on free atoms' orbitals, made orthogonal by Löwdin's method, and our own script averages over energy, so counts and shares are approximate.", "A shell's centre is the mean energy of the middle 80% of its filled states, over all its element's atoms, and its marks are the means around their 10% and 90% points. Its count includes its share of the bonds, so a formally empty shell has one too.", "Energies are from the Fermi level, and states are counted down to −17 eV. A shell may have gaps between its marks, so its centre is a mean and needn't be a level. Weight in a distant band can pull a mark far out, and the centre too.", "Densities of states are of both spins, and are converged to about 5%, except beside narrow peaks and in dips. Those at the Fermi level are averaged over about 0.1 eV, so beside a steep edge they take in its tail.", "The rest of the states lies in shells that aren't named, such as most elements' outer s, or in no orbital, as between the atoms. Most metals' empty p shells aren't projected on, so their neighbours' counts and shares take in part of that weight.", "These states are calculated without spin–orbit coupling, which would split In 5p."], "values": {"filled_shells": {"Zr 4d": {"electrons_per_atom": 3.0, "centre_eV": -2.86, "lower_mark_eV": null, "upper_mark_eV": -0.6}, "Nb 4d": {"electrons_per_atom": 4.1, "centre_eV": -3.03, "lower_mark_eV": null, "upper_mark_eV": -0.7}, "In 5s": {"electrons_per_atom": 1.1, "centre_eV": -5.86, "lower_mark_eV": -8.6, "upper_mark_eV": -2.6}, "In 5p": {"electrons_per_atom": 2.2, "centre_eV": -3.07, "lower_mark_eV": null, "upper_mark_eV": -1.2}, "C 2p": {"electrons_per_atom": 3.2, "centre_eV": -4.34, "lower_mark_eV": -5.5, "upper_mark_eV": -3.0}}, "states_at_the_fermi_level_per_eV_per_atom": 0.34, "mean_states_per_eV_per_atom_in_ranges_from_the_fermi_level": {"−1.5 to 0 eV": 0.39, "−0.3 to 0 eV": 0.28, "0 to 0.3 eV": 0.43, "0 to 1.5 eV": 0.53}, "shares_at_the_fermi_level_percent": {"Nb 4d": 60, "Zr 4d": 20, "In 5p": 11, "C 2p": 4, "In 5s": 1, "the rest": 3}, "states_at_the_fermi_level_per_eV_per_atom_of_its_element": {"Zr 4d": 0.41, "Nb 4d": 0.61, "In 5s": 0.01, "In 5p": 0.15, "C 2p": 0.059}}, "structure": {"cell": {"a": 9.673, "b": 5.587, "c": 15.02, "beta": 102.51}, "sites": [["Zr", "8f", 0.0507, 0.0817, 0.9091], ["Nb", "8f", 0.11, 0.4116, 0.0799], ["Nb", "8f", 0.2255, 0.4191, 0.4201], ["In", "4e", 0, 0.5579, 0.25], ["In", "8f", 0.1801, 0.096, 0.2514], ["C", "4c", 0.25, 0.25, 0], ["C", "8f", 0.0851, 0.2546, 0.5]], "relaxed_in": "r²SCAN", "starting_structure": "a calculated one from the Open Quantum Materials Database"}, "ground_state": {"method": "r²SCAN", "program": "our DFT code", "energy_above_hull_meV_per_atom": 0, "magnetic_order": "none"}, "notes_on_the_results": {"notes": ["Part of Zr 4d lies far down, among the s bands, which pull its lower mark down to −7.6 eV, so that isn't given as a value.", "Part of Nb 4d lies far down, among the s bands, which pull its lower mark down to −7.4 eV, so that isn't given as a value.", "Part of In 5p lies far down, among the s bands, which pull its lower mark down to −7.2 eV, so that isn't given as a value.", "Within 1.5 eV of the Fermi level the density of states, per eV and atom and averaged over about 0.1 eV, is highest (0.65) at +1.40 eV. Within 1.5 eV of the Fermi level it is lowest (0.26) at −0.15 eV."]}, "run_times": {"this_property": ["Our DFT code, r²SCAN single point with density of states (24 atoms, 8×8×8 k-mesh, 14×14×14 k-mesh for the density of states): 5.1 min on 16 vCPUs (AMD EPYC)."]}}